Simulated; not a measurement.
{"formula": "La2Y2In3", "space_group": "Cmmm", "property": "plasma frequency and Fermi velocity", "method": {"name": "r²SCAN", "program": "The DFT code and BoltzTraP2 26.3.1", "known_error": "In our tests on 28 metals, its plasma frequencies missed the measured ones by 13% in the median and were mostly too high, most of all in the magnets Fe and FeSn, at 1.7 and 2.6 times the measured."}, "notes": ["BoltzTraP2 interpolated the bands from 4662 irreducible k-points. The sums over the Fermi surface are at 300 K, without spin–orbit coupling. The plasma frequency is Drude's, unscreened. All electrons are taken to have one mean free path λ, which isn't calculated. Correlations that make electrons heavier are left out.", "These are the figures of the magnetic order that is given, and can change much with that order."], "caution": "The crystal's structure or ground state is in some doubt; see the notes after the results.", "structure": {"cell": {"a": 3.55, "b": 33.27, "c": 3.537}, "sites": [["La", "4i", 0, 0.1958, 0], ["Y", "4i", 0, 0.0641, 0], ["In", "2c", 0.5, 0, 0.5], ["In", "4j", 0, 0.3718, 0.5]], "relaxed_in": "r²SCAN", "starting_structure": "a calculated one from the Alexandria database"}, "values": {"plasma_frequency_eV": 2.65, "rms_fermi_velocity_1e5_m_per_s": 3.58, "resistivity_times_mean_free_path_1e-16_ohm_m2": 30.8, "lowest_plasma_frequency_eV": 1.31, "highest_plasma_frequency_eV": 3.23, "resistivity_times_mean_free_path_along_best_axis_1e-16_ohm_m2": 20.8, "resistivity_times_mean_free_path_along_worst_axis_1e-16_ohm_m2": 123}, "ground_state": {"method": "r²SCAN", "program": "dft", "energy_above_hull_meV_per_atom": 126, "magnetic_order": "antiferromagnetic", "kind_of_order_is_decided_in_this_method": false}, "notes_on_the_results": {"notes": ["The plasma frequency is 3.23 eV along a, 2.99 along c and 1.31 along b, with a root mean square of 2.65. On their own k-mesh, these sums have 0.62 states per eV and atom at the Fermi level.", "The resistivity times λ is 20.8 × 10⁻¹⁶ Ω m² along a, 24.3 along c and 123 along b, with a harmonic mean of 30.8.", "The remaining notes are on the crystal's structure and ground state.", "The magnetic order is undecided, since the lowest states are too close to rank with confidence. DFT often gives a metal weak moments that the real one lacks, so this one's may not be real."]}, "run_times": {"this_property": ["r²SCAN single point with band energies, 18 runs (14 atoms, 200 k-points, spin-polarised): from 56 s (bands at 50 k-points) to 4.4 min (bands at 570 k-points) on 16 vCPUs, summing to 43 min.", "BoltzTraP2, band interpolation and Boltzmann transport, 5 runs (14 atoms, 28 bands): from 5 s (50 irreducible k-points) to 27 s (1,710 irreducible k-points) on 4 vCPUs (AMD EPYC), summing to 56 s.", "BoltzTraP2, band interpolation and Boltzmann transport (14 atoms, 28 bands, 4,662 irreducible k-points): 95 s on 32 vCPUs (AMD EPYC).", "Together these used 12 vCPU-hours."]}}